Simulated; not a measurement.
{"formula": "LaAg", "space_group": "Pm-3m", "property": "relaxed structure and ground state", "method": {"name": "vdW-DF2", "program": "VASP 6.6.1", "in_general": "The crystal is relaxed with density functional theory in VASP, a plane-wave PAW code, using vdW-DF2, a nonlocal van der Waals functional, with spin. DFT starts from a learned potential's guess (PET-MAD or PET-OMat) where that lies near the starting structure, and from the starting structure too where the guess goes far. A few collinear magnetic orders are tried wherever a moment survives, and the relaxation keeps the starting symmetry unless such an order lowers it. All this is at 0 K, for perfectly ordered crystals, without zero-point energy, spin–orbit coupling or a Hubbard U. VASP gives the energies, forces and stresses, and our own optimiser moves the atoms and the cell, with the stress corrected for the finite cutoff."}, "structure": {"cell": {"a": 3.942}, "sites": [["La", "1a", 0, 0, 0], ["Ag", "1b", 0.5, 0.5, 0.5]], "relaxed_in": "vdW-DF2", "starting_structure": "a calculated one from the Materials Project", "before_relaxation": {"space_group": "Pm-3m", "cell": {"a": 3.811}, "sites": [["La", "1a", 0, 0, 0], ["Ag", "1b", 0.5, 0.5, 0.5]]}}, "values": {"volume_Å3_per_atom": 30.63, "density_g_per_cm3": 6.69, "formation_energy_eV_per_atom": -0.381, "band_gap_eV": 0.0, "magnetic_order": "none"}, "notes_on_the_results": {"notes": ["Relaxed LaAg: space group Pm-3m, 2 atoms in the primitive cell, 30.63 Å³ per atom, 6.69 g/cm³", "Neighbours: La has 8 Ag at 3.41 Å and 6 La at 3.94 Å. Ag has 8 La at 3.41 Å [cube]. The shortest Ag–Ag distance is 3.94 Å.", "Formation energy: −0.381 eV per atom, from double hcp La (space group P6_3/mmc) and fcc Ag (space group Fm-3m).", "Magnetism: no moments. No lower state came from starting with parallel spins. The first, coarse run had moments, which died in the relaxation.", "Band gap (vdW-DF2): none, so it is a metal. The density of states at the Fermi level, averaged over about 0.1 eV, is 1.11 per eV per atom."]}, "run_times": {"this_calculation": ["The learned potential PET-MAD, first guess at the structure, which DFT may not use (2 atoms): 10 s on 4 vCPUs (AMD EPYC).", "VASP, vdW-DF2 single point, 3 runs (2 atoms, light settings): from 19 s (5×5×5 k-mesh, spin-polarised) to 31 s (686 k-points, spin-polarised) on 16 vCPUs (AMD EPYC), summing to 73 s.", "The learned potential PET-OMat, finite-difference Hessian to precondition DFT's relaxation, 3 runs (2 atoms): 8 to 9 s each on 4 vCPUs (Intel Xeon), summing to 25 s.", "VASP, vdW-DF2 relaxation, 3 runs (2 atoms, 3 steps): from 76 s to 1.8 min (both of those: 864 k-points, spin-polarised) on 16 vCPUs (AMD EPYC), summing to 4.7 min.", "VASP, vdW-DF2 single point with band energies (2 atoms, 686 k-points, bands at 100 k-points): 41 s on 16 vCPUs (Intel Xeon).", "Together these used 1.8 vCPU-hours."]}}